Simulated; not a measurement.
{"formula": "C4H18Ca2Cl4O8", "space_group": "P2_1/c", "property": "refractive index and optical absorption", "method": {"name": "r²SCAN+rVV10 by independent particles, moved to HSE06's gap, without excitons, local fields, phonons or spin–orbit coupling", "program": "dft", "known_error": "In our tests on 54 crystals with direct gaps over 1.2 eV, it missed the refractive index measured below the gap by 3% on average, while Abbe numbers were about a quarter too high, and absorption near the edge was often only half the measured."}, "notes": ["Local fields would lower the index and the absorption most for light polarised perpendicular to its layers. In our tests on four layered semiconductors, that index less the one within the layers was 0.2 to 0.6 too high, so a large birefringence may be half the real one, and a small one many times too small or of the wrong sign.", "The onsets share the error of HSE06's gap. In our tests on 19 crystals other than halides to which it gave over 6 eV, HSE06 missed the measured gap, mostly an edge of absorption, by 0.65 eV on average, and was usually too narrow.", "The remaining notes are on the crystal's structure and ground state.", "The gap in r²SCAN+rVV10 is typically 20 to 30% too narrow, by our tests."], "values": {"refractive_index_at_long_wavelengths": 1.59, "electronic_permittivity": 2.52, "refractive_index_at_589_nm": 1.6, "refractive_index_at_589_nm_by_polarisation": {"at 24° from c": 1.58, "along b": 1.61, "at 20° from a": 1.62}, "birefringence_at_long_wavelengths": 0.042, "birefringence_at_589_nm": 0.043, "abbe_number": 62, "onset_of_direct_absorption_at_1_per_μm_eV": 7.29, "onset_above_band_gap_eV": 0.5, "onset_of_direct_absorption_at_10_per_μm_eV": 7.79, "direct_absorption_at_589_nm_per_μm": 0, "efficiency_of_an_ideal_solar_cell_0.5_μm_thick_by_direct_absorption_percent": 0.0}, "structure": {"cell": {"a": 6.101, "b": 5.909, "c": 20.962, "beta": 93.91}, "sites": [["Ca", "4e", 0.0571, 0.168, 0.35], ["H", "4e", 0.0813, 0.2237, 0.0298], ["H", "4e", 0.1938, 0.6176, 0.4139], ["H", "4e", 0.1953, 0.2641, 0.6915], ["H", "4e", 0.2847, 0.5562, 0.2928], ["H", "4e", 0.3329, 0.5997, 0.0678], ["H", "4e", 0.3528, 0.0076, 0.0914], ["H", "4e", 0.3486, 0.1324, 0.6481], ["H", "4e", 0.3685, 0.5907, 0.5117], ["H", "4e", 0.4693, 0.1209, 0.7945], ["C", "4e", 0.0519, 0.0411, 0.0323], ["C", "4e", 0.2637, 0.58, 0.5517], ["O", "4e", 0.0925, 0.4911, 0.4185], ["O", "4e", 0.2031, 0.1311, 0.6645], ["O", "4e", 0.2047, 0.6969, 0.071], ["O", "4e", 0.331, 0.0859, 0.8129], ["Cl", "4e", 0.2034, 0.6014, 0.7436], ["Cl", "4e", 0.3709, 0.5782, 0.9162]], "relaxed_in": "r²SCAN+rVV10", "starting_structure": "a measured one from the Crystallography Open Database"}, "ground_state": {"method": "r²SCAN+rVV10", "program": "dft", "energy_above_hull_meV_per_atom": 89, "magnetic_order": "none"}, "notes_on_the_results": {"notes": ["Every transition is moved up by 1.13 eV, which makes the least direct gap 6.79 eV, as in HSE06. That is also its band gap.", "The transition across r²SCAN+rVV10's least direct gap, at Γ, is forbidden or nearly so: its Kane energy 2|p|²/m is under 0.01 eV. The first transition at that point whose mean Kane energy is 1 eV or more lies 0.47 eV higher.", "Direct absorption that is under 1 per μm, but can still matter in a thick piece, begins at the least direct gap of 6.79 eV.", "Some polarisation reaches 1 per μm at 7.23 eV, and at 7.62 eV all of them do, a spread of 0.39 eV. The first polarisation lies at 20° from c and the last at 8° from a, 81° apart.", "Up to 14 eV, the mean ε₂, smoothed by 0.1 eV, has peaks of 3.1 at 9.5 eV and 3.0 at 12.8 eV."]}, "run_times": {"this_property": ["HSE06 single point with band energies (72 atoms, 12 k-points, bands at 6 k-points): 43 s on 32 vCPUs (AMD EPYC).", "r²SCAN+rVV10 single point with independent-particle optics (72 atoms, 24 k-points, 12-point k-mesh for the optics, 340 bands, k·p interpolation between the k-points): 60 s on 16 vCPUs (AMD EPYC).", "r²SCAN+rVV10 single point with independent-particle optics (72 atoms, 24 k-points, 1 k-point for the optics, 148 empty bands): 40 s on 16 vCPUs (AMD EPYC).", "Together these used 50 vCPU-minutes."]}}